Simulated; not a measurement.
{"material": "LaRu₂ on GaSb(110)", "family": "metallic compounds on III–V and II–VI semiconductors", "design": {"semiconductor": "GaSb", "face": "(110)", "contact": "LaRu2"}, "name": "LaRu₂ on GaSb(110)", "semiconductor": "GaSb", "semiconductor_face": "(110)", "contact": "LaRu2", "contact_structure": "relaxed from COD 1523459", "contact_space_group": "Fd-3m", "spin": "none, so any magnetic order is left out", "terminating_element": null, "segregated_element": null, "method": "Periodic cells of alternating semiconductor and contact, each with two interfaces and its own orientation of the contact, which takes the strain. The learned potential PET-MAD chose each cell's endings and arrangement. Our DFT code then relaxed all but the semiconductor's middle in r²SCAN (PAW, 480 eV). A barrier joins r²SCAN's Fermi level to the bulk's HSE06 band edges through the electrostatic potential in that middle, with spin–orbit coupling in the valence edge. It and the interface energy are means of the cell's two interfaces. The interface energy is against the bulk semiconductor and the strained contact, whose strain energy is the learned potential's, at the chemical potentials given, which are in the middle of any range that is left free, and against the pure element for any added atoms. That with no reservoir has each cell at the potentials that favour it least, of those that the two crystals allow. A relaxation has settled once its forces are under 0.12 eV/Å and the next step promises under 0.03 eV, or once they are under 0.35 eV/Å and two steps have gained under 0.03 eV.", "check_against_measurements": {"summary": "This method failed its comparison with measurements on such contacts. Against 47 published barriers of cleanly laid contacts on III–V crystals, nearly all pure metals and two on an antimony-covered face, it was 0.30 eV off (root mean square), and 0.19 eV too low on average. The difference between two contacts on one crystal was 0.22 eV off, which is worse than the 0.17 eV of predicting none, though the difference between two semiconductors under one metal did beat that. These compounds, the ordered alloys and interface energies are unchecked. So these values are this method's, and aren't known to be a real contact's.", "properties": {}}, "notes": ["every interface is clean and at 0 K; the search lets the outer 3 to 4 Å of each crystal mix, which for a reactive metal can take up most or all of the contact, as that may be only 11 Å thick", "the search is short and can miss the lowest arrangement, and the barriers have no image lowering or band bending", "the k-mesh is shifted to leave out the zone's centre, so states at a band's very edge aren't sampled; a negative barrier means that the Fermi level lies in the band, and its size is rough", "VASP supplied the band edges' small steps from the k-mesh to the true extrema, and the spin–orbit shift"], "caution": "Some of these results are doubtful; see the notes after them.", "electron_barrier_eV": 0.37, "hole_barrier_eV": 0.17, "hse06_band_gap_eV": 0.54, "interface_energy_J_per_m2": -0.92, "interface_energy_with_no_reservoir_J_per_m2": -0.8, "values_are": "means over the cells", "cells_without_a_result": 0, "barrier_standard_error_eV": 0.14, "barrier_standard_error_is": "from the difference between a cell's two interfaces", "chemical_potentials_against_the_elements_eV": {"Ga": -0.23, "Sb": -0.23, "La": -0.15, "Ru": -0.08}, "cells": [{"contact_face": "(110)", "contact_strains_percent": [-2.1, -2.1], "area_angstrom2": 79.8, "formula": "Ga38La24Ru35Sb39", "electron_barrier_eV": 0.37, "hole_barrier_eV": 0.17, "interface_energy_J_per_m2": -0.92, "rough_electron_barriers_at_the_semiconductors_upper_and_lower_faces_from_the_field_in_its_middle_eV": [0.22, 0.51], "k_mesh": [4, 4, 1], "largest_force_eV_per_angstrom": 0.111, "relaxation_settled": true, "thickest_mixed_layer_angstrom": 5.0, "contact_atoms": 59, "contact_atoms_over_3.6_angstrom_from_the_semiconductors": 27, "structure_from_the_learned_potential": {"lattice_angstrom": [[4.336, 6.132, 0.0], [-8.672, 6.132, 0.0], [3.933, -3.236, 42.805]], "species": ["La", "La", "La", "La", "Ru", "Ru", "Ru", "Ru", "Ru", "Ru", "Ru", "Ru", "Ru", "Ru", "Ga", "La", "La", "Ru", "La", "La", "Sb", "Sb", "La", "La", "Sb", "Ga", "Sb", "Ga", "Sb", "Ga", "Sb", "Ga", "Ga", "Sb", "Sb", "Ga", "Sb", "Ga", "Sb", "Ga", "Sb", "Ga", "Ga", "Sb", "Sb", "Sb", "Sb", "Ga", "Ga", "Ga", "Sb", "Sb", "Sb", "Ga", "Ga", "Ga", "Sb", "Sb", "Sb", "Ga", "Ga", "Ga", "Sb", "Sb", "Sb", "Ga", "Ga", "Ga", "Sb", "Sb", "Sb", "Ga", "Ga", "Ga", "Sb", "Sb", "Sb", "Ga", "Ga", "Ga", "Ga", "Sb", "Ga", "Ga", "Sb", "Sb", "Ga", "Sb", "Ga", "Sb", "Sb", "Ga", "La", "La", "Sb", "Ga", "La", "Sb", "Sb", "Ga", "Ru", "Ru", "La", "La", "Ru", "La", "Ru", "Ga", "Ru", "Ru", "Ru", "Ru", "La", "Ru", "Ru", "Ru", "La", "La", "Ru", "La", "Ru", "Ru", "Ru", "Ru", "La", "La", "La", "La", "Ru", "Ru", "Ru", "Ru", "Ru", "Ru", "Ru", "Ru"], "cartesian_positions_angstrom": [[2.514, 6.704, -19.723], [-7.215, 6.777, -19.722], [-2.913, 3.736, -19.554], [-1.883, 9.839, -19.57], [-0.158, 5.181, -19.604], [1.932, 3.607, -19.528], [-2.39, 6.812, -19.375], [-4.562, 8.252, -19.397], [-4.495, 10.584, -18.252], [-0.281, 7.439, -18.18], [-0.172, 2.828, -18.147], [-4.528, 5.939, -18.125], [-4.575, 3.4, -16.966], [-0.244, 0.641, -16.895], [-2.365, 2.088, -16.849], [1.619, 5.162, -16.805], [-1.689, 5.11, -16.724], [-6.804, 5.162, -16.695], [-6.24, 7.996, -16.692], [-2.99, 8.538, -16.521], [-4.51, 5.627, -15.314], [-4.428, 11.0, -14.807], [-0.274, 1.99, -14.335], [-0.026, 8.481, -14.322], [0.073, 5.17, -13.952], [-2.526, 4.551, -13.409], [-6.357, 7.586, -12.273], [-4.231, 12.13, -12.068], [-2.26, 7.923, -12.015], [-4.136, 5.998, -11.95], [-2.137, 1.632, -11.807], [-0.098, 6.413, -11.61], [-6.491, 9.055, -9.987], [-4.384, 10.706, -9.83], [0.055, 4.587, -9.725], [-2.183, 9.25, -9.737], [-4.334, 4.628, -9.687], [-2.153, 3.144, -9.642], [-6.518, 7.689, -7.65], [-4.332, 12.248, -7.628], [-2.159, 7.672, -7.593], [0.02, 6.131, -7.578], [-4.348, 6.175, -7.554], [2.184, 7.659, -7.555], [-4.336, 4.599, -5.42], [-4.336, 10.731, -5.42], [0.0, 4.599, -5.42], [-2.168, 9.198, -5.42], [-6.504, 9.198, -5.42], [-2.168, 3.066, -5.42], [-2.168, 7.665, -3.252], [-6.504, 7.665, -3.252], [-2.168, 1.533, -3.252], [-4.336, 6.132, -3.252], [-4.336, 12.264, -3.252], [0.0, 6.132, -3.252], [-4.336, 4.599, -1.084], [-4.336, 10.731, -1.084], [0.0, 4.599, -1.084], [-2.168, 9.198, -1.084], [-6.504, 9.198, -1.084], [-2.168, 3.066, -1.084], [-2.168, 7.665, 1.084], [-6.504, 7.665, 1.084], [-2.168, 1.533, 1.084], [-4.336, 6.132, 1.084], [4.336, 6.132, 1.084], [0.0, 6.132, 1.084], [-4.336, 4.599, 3.252], [-4.336, 10.731, 3.252], [0.0, 4.599, 3.252], [-2.168, 9.198, 3.252], [-6.504, 9.198, 3.252], [-2.168, 3.066, 3.252], [-2.168, 7.665, 5.42], [-6.504, 7.665, 5.42], [-2.168, 1.533, 5.42], [-4.336, 6.132, 5.42], [4.336, 6.132, 5.42], [0.0, 6.132, 5.42], [-2.178, 9.171, 7.583], [-4.33, 10.77, 7.597], [-6.491, 9.138, 7.586], [-2.208, 3.097, 7.609], [-4.371, 4.611, 7.612], [0.009, 4.609, 7.64], [-0.149, 6.385, 9.694], [-2.344, 7.714, 9.765], [-8.409, 6.25, 9.8], [-6.226, 7.645, 9.818], [-2.219, 1.777, 9.974], [-4.161, 5.809, 10.051], [2.326, 4.594, 10.47], [-1.809, 10.214, 11.714], [-0.495, 4.962, 11.972], [-2.888, 2.937, 12.421], [0.22, 1.645, 12.586], [-4.683, 10.761, 13.274], [-4.878, 6.37, 13.336], [-0.343, 7.419, 13.565], [-4.765, 3.727, 14.072], [-2.468, 2.006, 14.702], [1.257, 5.059, 14.808], [-2.186, 4.983, 14.745], [-6.903, 5.544, 14.873], [-3.124, 8.426, 14.88], [-0.325, 0.714, 15.177], [-6.514, 8.244, 15.606], [-4.949, 10.407, 16.066], [-0.487, 7.406, 16.108], [-4.936, 6.044, 16.218], [-0.428, 2.807, 16.379], [-3.39, 3.488, 17.384], [-0.646, 5.121, 17.596], [-2.703, 6.593, 17.562], [-4.91, 8.179, 17.647], [-2.26, 9.772, 17.536], [2.077, 6.563, 17.673], [1.651, 3.592, 17.77], [-7.647, 6.624, 17.947], [-4.926, 5.801, 18.961], [-0.677, 2.808, 19.015], [-4.959, 10.453, 19.108], [-0.637, 7.446, 18.938], [-3.338, 8.096, 20.345], [0.888, 5.115, 20.532], [-2.3, 5.069, 20.359], [-6.606, 8.236, 20.536], [3.661, 6.585, 20.554], [-0.629, 9.64, 20.269], [-7.081, 5.037, 20.505], [-2.767, 2.022, 20.346], [-4.96, 10.397, 21.864], [-0.624, 7.38, 21.855], [-0.634, 2.735, 21.908], [-5.008, 5.895, 21.831]]}, "structure_relaxed_in_r2scan": {"lattice_angstrom": [[4.336, 6.132, 0.0], [-8.672, 6.132, 0.0], [3.919, -3.331, 42.838]], "species": ["La", "La", "La", "La", "Ru", "Ru", "Ru", "Ru", "Ru", "Ru", "Ru", "Ru", "Ru", "Ru", "Ga", "La", "La", "Ru", "La", "La", "Sb", "Sb", "La", "La", "Sb", "Ga", "Sb", "Ga", "Sb", "Ga", "Sb", "Ga", "Ga", "Sb", "Sb", "Ga", "Sb", "Ga", "Sb", "Ga", "Sb", "Ga", "Ga", "Sb", "Sb", "Sb", "Sb", "Ga", "Ga", "Ga", "Sb", "Sb", "Sb", "Ga", "Ga", "Ga", "Sb", "Sb", "Sb", "Ga", "Ga", "Ga", "Sb", "Sb", "Sb", "Ga", "Ga", "Ga", "Sb", "Sb", "Sb", "Ga", "Ga", "Ga", "Sb", "Sb", "Sb", "Ga", "Ga", "Ga", "Ga", "Sb", "Ga", "Ga", "Sb", "Sb", "Ga", "Sb", "Ga", "Sb", "Sb", "Ga", "La", "La", "Sb", "Ga", "La", "Sb", "Sb", "Ga", "Ru", "Ru", "La", "La", "Ru", "La", "Ru", "Ga", "Ru", "Ru", "Ru", "Ru", "La", "Ru", "Ru", "Ru", "La", "La", "Ru", "La", "Ru", "Ru", "Ru", "Ru", "La", "La", "La", "La", "Ru", "Ru", "Ru", "Ru", "Ru", "Ru", "Ru", "Ru"], "cartesian_positions_angstrom": [[2.486, 6.74, -19.75], [-7.207, 6.822, -19.652], [-2.961, 3.846, -19.628], [-1.863, 9.884, -19.554], [-0.233, 5.233, -19.636], [1.912, 3.636, -19.586], [-2.402, 6.863, -19.465], [-4.56, 8.321, -19.41], [-4.503, 10.611, -18.218], [-0.249, 7.459, -18.184], [-0.219, 2.883, -18.112], [-4.525, 6.14, -17.991], [-4.638, 3.452, -16.96], [-0.316, 0.723, -16.83], [-2.43, 2.157, -16.948], [1.519, 5.219, -16.901], [-1.818, 5.192, -16.766], [-6.888, 5.165, -16.684], [-6.222, 8.145, -16.63], [-2.94, 8.498, -16.528], [-4.662, 5.661, -15.289], [-4.506, 11.001, -14.834], [-0.356, 2.074, -14.325], [-0.029, 8.555, -14.246], [0.084, 5.286, -14.025], [-2.528, 4.642, -13.571], [-6.367, 7.588, -12.296], [-4.226, 12.096, -12.093], [-2.245, 7.9, -11.962], [-4.126, 5.976, -11.961], [-2.145, 1.552, -11.784], [-0.096, 6.343, -11.581], [-6.471, 9.026, -9.987], [-4.372, 10.697, -9.83], [0.06, 4.537, -9.691], [-2.171, 9.24, -9.704], [-4.324, 4.62, -9.688], [-2.154, 3.11, -9.65], [-6.508, 7.684, -7.646], [-4.329, 12.246, -7.632], [-2.156, 7.663, -7.578], [0.023, 6.126, -7.57], [-4.343, 6.162, -7.554], [2.187, 7.653, -7.552], [-4.336, 4.599, -5.42], [-4.336, 10.731, -5.42], [0.0, 4.599, -5.42], [-2.168, 9.198, -5.42], [-6.504, 9.198, -5.42], [-2.168, 3.066, -5.42], [-2.168, 7.665, -3.252], [-6.504, 7.665, -3.252], [-2.168, 1.533, -3.252], [-4.336, 6.132, -3.252], [-4.336, 12.264, -3.252], [0.0, 6.132, -3.252], [-4.336, 4.599, -1.084], [-4.336, 10.731, -1.084], [0.0, 4.599, -1.084], [-2.168, 9.198, -1.084], [-6.504, 9.198, -1.084], [-2.168, 3.066, -1.084], [-2.168, 7.665, 1.084], [-6.504, 7.665, 1.084], [-2.168, 1.533, 1.084], [-4.336, 6.132, 1.084], [4.336, 6.132, 1.084], [0.0, 6.132, 1.084], [-4.336, 4.599, 3.252], [-4.336, 10.731, 3.252], [0.0, 4.599, 3.252], [-2.168, 9.198, 3.252], [-6.504, 9.198, 3.252], [-2.168, 3.066, 3.252], [-2.168, 7.665, 5.42], [-6.504, 7.665, 5.42], [-2.168, 1.533, 5.42], [-4.336, 6.132, 5.42], [4.336, 6.132, 5.42], [0.0, 6.132, 5.42], [-2.18, 9.183, 7.564], [-4.331, 10.786, 7.604], [-6.477, 9.128, 7.606], [-2.214, 3.093, 7.606], [-4.369, 4.622, 7.599], [0.017, 4.6, 7.63], [-0.163, 6.383, 9.665], [-2.365, 7.697, 9.727], [-8.442, 6.216, 9.833], [-6.265, 7.631, 9.865], [-2.242, 1.766, 9.965], [-4.168, 5.779, 10.064], [2.285, 4.549, 10.536], [-1.889, 10.242, 11.613], [-0.538, 5.015, 11.993], [-2.925, 3.044, 12.416], [0.104, 1.596, 12.685], [-4.695, 10.695, 13.321], [-4.918, 6.32, 13.324], [-0.293, 7.447, 13.517], [-4.754, 3.73, 14.086], [-2.47, 2.038, 14.708], [1.225, 5.083, 14.853], [-2.184, 5.039, 14.787], [-6.898, 5.474, 14.891], [-3.089, 8.402, 14.836], [-0.348, 0.644, 15.215], [-6.494, 8.208, 15.575], [-4.918, 10.344, 16.068], [-0.412, 7.375, 16.056], [-4.924, 6.033, 16.205], [-0.362, 2.835, 16.238], [-3.296, 3.526, 17.448], [-0.611, 5.048, 17.638], [-2.679, 6.609, 17.517], [-4.843, 8.184, 17.581], [-2.146, 9.717, 17.541], [2.102, 6.565, 17.74], [1.677, 3.588, 17.757], [-7.635, 6.593, 17.897], [-4.911, 5.756, 18.936], [-0.627, 2.809, 19.02], [-4.928, 10.41, 19.086], [-0.642, 7.396, 18.917], [-3.325, 8.094, 20.316], [0.955, 5.106, 20.539], [-2.264, 5.062, 20.423], [-6.609, 8.136, 20.475], [3.63, 6.545, 20.535], [-0.568, 9.624, 20.316], [-7.074, 4.991, 20.503], [-2.749, 2.043, 20.394], [-4.956, 10.388, 21.861], [-0.615, 7.363, 21.894], [-0.628, 2.795, 21.865], [-5.005, 5.845, 21.848]]}}], "notes_on_the_results": {"notes": ["in its cell the two crystals have mixed, so the interface isn't abrupt: the barrier there is that of the mixed layer found, and not of the contact's own crystal and face, and the interface energy includes the heat of that reaction, as far as this thin cell and short search let it go", "the search could add or remove atoms at the chemical potentials given, as if from a reservoir, and the interface energy includes what that gained; had the two crystals been their only source, with pure elements left over, the same cells would give −0.80 J/m², or less if those elements reacted in turn", "the learned potential has this contact's own cell up to 5% from r²SCAN's, so its choice of cells, and the strain energy that the interface energy rests on, are less sure", "the calculated gap is 0.2 to 0.4 eV narrower than the measured one"]}, "run_times": ["structure search with the learned potential PET-MAD (136 atoms): 700 s on 16 vCPUs (AMD EPYC).", "r²SCAN relaxation in our DFT code (136 atoms): 343 s on 16 vCPUs (AMD EPYC).", "r²SCAN single point in our DFT code (136 atoms): 992 s on 60 vCPUs (Intel Xeon)."]}